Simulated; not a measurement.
{"formula": "MgIr4ZnGa2", "space_group": "P4/mmm", "property": "surface energy and work function", "of": {"face": "(1 0 1)", "terminations": ["half a plane of Ir, with 2 Ga at 0.85 Å beneath it as cut", "half a plane of Ir, with MgZn at 0.85 Å beneath it as cut"]}, "method": {"name": "r²SCAN on a slab", "program": "dft", "known_error": "In our r²SCAN tests, work functions were 0.2 eV too low on average and up to 0.7 (37 faces of 16 crystals), and five elements' mean surface energies within 21% of measurement; compounds' are untested."}, "notes": ["The surface stress is rough: in our test on one face of a metal, it went from 0.8 to 1.9 N/m with the mesh and the thickness.", "The cut leaves half of one plane on each side, and a face that ends in a whole plane can have very different values.", "The slab's two sides differ, so its energy and stress are their means, and any pair of numbers is in the order of the terminations.", "The slab is bare and stoichiometric. A learned potential (PET-OMat) chose its cut and starting positions, from which r²SCAN relaxed it, with its middle held. A reconstruction may have been missed, and no other thickness was tried.", "The values leave out spin–orbit coupling."], "structure": {"cell": {"a": 4.275, "c": 6.05}, "sites": [["Mg", "1a", 0, 0, 0], ["Ir", "4i", 0, 0.5, 0.2553], ["Zn", "1d", 0.5, 0.5, 0.5], ["Ga", "1b", 0, 0, 0.5], ["Ga", "1c", 0.5, 0.5, 0]], "relaxed_in": "r²SCAN", "starting_structure": "a calculated one from the Open Quantum Materials Database", "slab": {"atoms": 24, "thickness_A": 10.5, "surface_cell": {"a": 4.28, "b": 7.41, "gamma": 90.0}}}, "values": {"mean_surface_energy_J_per_m2": 2.4, "work_function_eV": [5.0, 4.53], "mean_tensile_surface_stress_averaged_over_directions_N_per_m": 2.6, "outer_atoms_move_out_from_slab_middle_A": [{"Ir": -0.27}, {"Ir": -0.39}]}, "ground_state": {"method": "r²SCAN", "program": "dft", "energy_above_hull_meV_per_atom": 0, "magnetic_order": "none"}, "notes_on_the_results": {"notes": ["The cut breaks 18.9 Ir–Ga (2.60 to 2.64 Å), 18.9 Ir–Ir (3.02 to 3.09 Å), 12.6 Mg–Ir (2.64 Å), 9.5 Mg–Ga (3.02 to 3.03 Å), 9.5 Zn–Ga (3.02 to 3.03 Å) and 6.3 Ir–Zn (2.60 Å) bonds per nm², for the two new faces together.", "Another cut of this face gives 2.46 J/m², as the mean of its two sides.", "Another cut of this face gives 2.38 J/m²."]}, "run_times": {"this_property": ["The learned potential PET-OMat, first guess at the structure, which DFT may not use (8 atoms): 8 s on 4 vCPUs (Intel Xeon).", "The learned potential PET-OMat, screening and relaxations of candidate slabs, 4 runs (at most 112 atoms): from 22 s (1 face) to 3.1 min (13 faces) on 16 vCPUs, summing to 4.9 min.", "r²SCAN relaxation in a fixed cell, 6 runs (cell with vacuum): from 17 s (24 atoms, 81 k-points, 4 steps) to 95 s (48 atoms, 25 k-points, 5 steps) on 16 vCPUs, summing to 5.7 min.", "r²SCAN single point, 8 runs: from 16 s (16 atoms, 891 k-points) to 2.8 min (48 atoms, 56 k-points, cell with vacuum) on 16 vCPUs (Intel Xeon), summing to 9.9 min.", "r²SCAN single point, 3 runs (8 atoms): from 30 s (1,859 k-points) to 92 s (1,976 k-points) on 4 vCPUs (Intel Xeon), summing to 2.9 min.", "Together these used 5.6 vCPU-hours.", "These runs were for 6 cuts of its faces together."]}}